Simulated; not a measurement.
{"formula": "HfFeBC", "space_group": "P4/nmm", "property": "relaxed structure and formation energy", "method": {"name": "r²SCAN", "program": "dft", "known_error": "On magnetic metals in our tests, it missed measured formation enthalpies by 0.08 eV per atom and volumes by 2% on average. Its competing phases and elements may have used any of our builds. Put on one zero, their energies agreed within 0.13 meV per atom in nine of ten, but about one magnetic run in fifty ended in another state."}, "notes": ["A learned potential took the relaxation's first steps, and DFT finished it. No distortion of lower symmetry was looked for, except any that an order of spins or orbitals brings, so the crystal may be unstable against one.", "The values with spin–orbit coupling rest on a further run, with no atom moved and the spins started along c. All the others leave it out.", "The hull is built from a list of measured and predicted phases of these elements, in the same method. Most of those were relaxed by a learned potential and then loosely by DFT, which in a few left the potential's cell as it was.", "In our tests the cohesive energies of 22 transition metals missed by 0.4 eV per atom on average, and a compound carries its elements' errors in proportion.", "The states at the Fermi level are averaged over about 0.1 eV.", "Our list of phases has no other structure of this formula, so none was compared.", "r²SCAN puts the magnetic metals Cr, Fe and Co too low in energy beside many of their compounds, so one that has been made can seem unstable, most of all where that element is among its competing phases. In our tests, the formation energies of CoSb, Co₂P, Zr₂Co, HfCo₂, FeGe, FeSi and Cr₃Si lay about 0.1 to 0.2 eV per atom above measured ones, but those of Pt's alloys with Cr or Fe (CrPt₃, FePt, FePt₃ and Fe₃Pt) lay about as far below.", "r²SCAN can give a metal moments that are too large, or that the real one lacks, and can choose the wrong order."], "values": {"formation_energy_eV_per_atom": -0.57, "energy_above_hull_meV_per_atom": 129, "cohesive_energy_eV_per_atom": 6.78, "band_gap_eV": 0.0, "states_at_fermi_level_per_eV_per_atom": 0.23, "unenhanced_sommerfeld_coefficient_mJ_per_K2_per_mol_of_atoms": 0.54, "density_g_per_cm3": 10.11, "volume_Å3_per_atom": 10.56, "magnetic_order": "antiferromagnetic", "kind_of_order_is_decided_in_this_method": true, "net_moment_μB_per_formula_unit": 0.0, "formation_energy_with_spin_orbit_eV_per_atom": -0.568, "band_gap_with_spin_orbit_eV": 0.0, "states_at_fermi_level_with_spin_orbit_per_eV_per_atom": 0.23, "dimensions_of_bonding": 3, "is_polar": false, "nearest_neighbours_Å": {"B–C": 1.53, "Fe–B": 2.11, "Hf–C": 2.19}, "neighbours": {"Hf": "5 C (1 at 2.19 and 4 at 2.36 Å), 4 B at 2.70 Å, 4 Fe at 3.12 Å and 8 Hf (4 at 3.32 and 4 at 3.35 Å)", "Fe": "4 B at 2.11 Å, 4 Fe at 2.35 Å and 4 Hf at 3.12 Å [FeB₄ tetrahedron, angles 104 to 112°]", "B": "1 C at 1.53 Å, 4 Fe at 2.11 Å and 4 Hf at 2.70 Å", "C": "1 B at 1.53 Å and 5 Hf (1 at 2.19 and 4 at 2.36 Å)"}, "lowest_mixture_of_other_formulas": [{"formula": "Fe2B", "space_group": "I4/mcm", "share_of_atoms": 0.375, "formation_energy_eV_per_atom": -0.243, "structure_is_from": "the Materials Project"}, {"formula": "HfC", "space_group": "Fm-3m", "share_of_atoms": 0.375, "formation_energy_eV_per_atom": -1.086, "structure_is_from": "the Materials Project"}, {"formula": "HfB2", "space_group": "P6/mmm", "share_of_atoms": 0.188, "formation_energy_eV_per_atom": -1.07, "structure_is_from": "the Materials Project"}, {"formula": "C", "share_of_atoms": 0.062}], "energy_above_that_mixture_meV_per_atom": 129}, "structure": {"origin_choice": 2, "cell": {"a": 3.321, "c": 7.659}, "sites": [["Hf", "2c", 0.25, 0.25, 0.3444], ["Fe", "2a", 0.75, 0.25, 0], ["B", "2c", 0.25, 0.25, 0.8302], ["C", "2c", 0.25, 0.25, 0.6306]], "relaxed_in": "r²SCAN", "before_relaxation": {"source": "a guess, made by putting other elements into a structure that a learned potential had relaxed, and scaling its cell", "space_group": "P4/nmm", "origin_choice": 2, "cell": {"a": 3.383, "c": 7.424}, "sites": [["Hf", "2c", 0.25, 0.25, 0.3361], ["Fe", "2a", 0.75, 0.25, 0], ["B", "2c", 0.25, 0.25, 0.837], ["C", "2c", 0.25, 0.25, 0.6328]]}}, "notes_on_the_results": {"notes": ["Through its 5 C, Hf shares edges with 8 Hf, and corners with 4 Hf (Hf–C–Hf 171°). That count leaves out Fe and B.", "The formation energy is relative to hcp Hf, ferromagnetic bcc Fe, α-rhombohedral B and graphite.", "Its electrons could fill whole bands, but these overlap the next by at least 0.75 eV."]}, "run_times": {"relaxation_and_ground_state": ["The learned potential PET-OMat, first guess at the structure, which DFT may not use (8 atoms): 9 s on 4 vCPUs (AMD EPYC).", "r²SCAN single point, 14 runs: from 13 s (8 atoms, 384 k-points, light settings) to 47 s (8 atoms, 1,024 k-points, spin-polarised) on 4 vCPUs (Intel Xeon), summing to 6.8 min.", "r²SCAN single point, 9 runs (spin-polarised): from 13 s (16 atoms, 150 k-points, light settings) to 50 s (32 atoms, 96 k-points, light settings) on 16 vCPUs (Intel Xeon), summing to 3.7 min.", "r²SCAN relaxation, 3 runs (spin-polarised, 6 steps): from 9 s (8 atoms, 432 k-points) to 35 s (16 atoms, 243 k-points) on 16 vCPUs (Intel Xeon), summing to 66 s.", "r²SCAN single point (16 atoms, 256 k-points, spin-polarised, light settings): 51 s on 4 vCPUs (Intel Xeon).", "r²SCAN single point with band energies, 4 runs (16 atoms, 512 k-points, spin-polarised): from 14 s (bands at 7 k-points) to 65 s (bands at 430 k-points) on 16 vCPUs (Intel Xeon), summing to 2.2 min.", "r²SCAN single point with density of states (16 atoms, 100 k-points, 800-point k-mesh for the density of states, spin-polarised): 19 s on 16 vCPUs (Intel Xeon).", "r²SCAN+SOC single point with density of states (16 atoms, 100 k-points, 800-point k-mesh for the density of states): 99 s on 16 vCPUs (Intel Xeon).", "Together these used 2.9 vCPU-hours."]}}